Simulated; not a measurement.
{"formula": "P", "space_group": "P-1", "property": "surface energy and band edges", "of": {"face": "(-2 2 1)", "termination": "P (out of 6 P), with 3 P (out of 7 P) at 0.23 Å, 4 P at 0.49 Å, 4 P (out of 7 P) at 1.87 Å, 5 P (out of 6 P) at 2.09 Å and 8 P at 2.63 Å beneath it as cut"}, "method": {"name": "r²SCAN+rVV10 on a slab, with HSE06 for the band edges that are marked so", "program": "dft", "known_error": "In our tests on ten faces, ionisation energies were on average 0.4 eV off in HSE06 and 0.8 in r²SCAN, and up to 1.1 and 1.7 too low (MgO), and seven faces' affinities 0.3 and 0.4 eV off on average, and up to 0.9 and 1.2; the surface energy is untested."}, "notes": ["Layers, chains or molecules can stay where the learned potential left them, with forces under the limit, so the outer atoms' moves are unsure.", "The cut isn't flat, but goes round some atoms.", "The cut breaks no bond between nearest neighbours.", "The slab is bare and stoichiometric. A learned potential (PET-OMat) chose its cut and starting positions, from which r²SCAN+rVV10 relaxed it, with its middle held. A reconstruction may have been missed.", "The remaining notes are on the crystal's structure and ground state.", "The gap in r²SCAN+rVV10 is typically 20 to 30% too narrow, by our tests."], "structure": {"cell": {"a": 7.134, "b": 11.683, "c": 12.378, "alpha": 105.02, "beta": 107.14, "gamma": 96.34}, "sites": [["P", "2i", 0.0043, 0.4297, 0.3366], ["P", "2i", 0.0362, 0.9495, 0.4209], ["P", "2i", 0.0379, 0.1029, 0.3457], ["P", "2i", 0.0368, 0.4731, 0.7955], ["P", "2i", 0.0466, 0.9887, 0.8462], ["P", "2i", 0.0823, 0.4172, 0.0657], ["P", "2i", 0.1193, 0.8342, 0.9081], ["P", "2i", 0.1811, 0.27, 0.1345], ["P", "2i", 0.2306, 0.6586, 0.3328], ["P", "2i", 0.2343, 0.8273, 0.6478], ["P", "2i", 0.2421, 0.7242, 0.7733], ["P", "2i", 0.2506, 0.1858, 0.6565], ["P", "2i", 0.2574, 0.7756, 0.2233], ["P", "2i", 0.2899, 0.3689, 0.3291], ["P", "2i", 0.298, 0.2406, 0.848], ["P", "2i", 0.3635, 0.0808, 0.9055], ["P", "2i", 0.3842, 0.6705, 0.089], ["P", "2i", 0.4038, 0.4989, 0.1291], ["P", "2i", 0.4628, 0.5449, 0.3249], ["P", "2i", 0.4889, 0.9736, 0.7724], ["P", "2i", 0.4891, 0.0824, 0.65]], "relaxed_in": "r²SCAN+rVV10", "starting_structure": "a calculated one from the Materials Project", "slab": {"atoms": 252, "thickness_A": 18.9, "surface_cell": {"a": 13.0, "b": 23.62, "gamma": 74.2}}}, "values": {"surface_energy_J_per_m2": 0.16, "ionisation_energy_eV": 5.77, "electron_affinity_eV": 3.95, "ionisation_energy_hse06_eV": 6.03, "electron_affinity_hse06_eV": 3.69, "gap_at_face_eV": 1.82, "tensile_surface_stress_averaged_over_directions_N_per_m": 0.0, "outer_atoms_move_out_from_slab_middle_A": {"P": 0.11}}, "ground_state": {"method": "r²SCAN+rVV10", "program": "dft", "energy_above_hull_meV_per_atom": 0, "magnetic_order": "none"}, "run_times": {"this_property": ["The learned potential PET-OMat, first guess at the structure, which DFT may not use (42 atoms): 12 s on 4 vCPUs (Intel Xeon).", "The learned potential PET-OMat, screening and relaxations of candidate slabs, 5 runs: from 12 s (at most 128 atoms) to 13 min (at most 128 atoms, 13 faces) on 16 vCPUs, summing to 25 min.", "r²SCAN+rVV10 relaxation in a fixed cell, 4 runs (cell with vacuum): from 4.4 min (126 atoms, 4 k-points, 2 steps) to 12 min (84 atoms, 4 k-points, 11 steps) on 16 vCPUs (AMD EPYC), summing to 26 min.", "r²SCAN+rVV10 relaxation in a fixed cell, 2 runs (2 k-points, cell with vacuum): 41 min (252 atoms, 7 steps) and 76 min (168 atoms, 12 steps) on 32 vCPUs.", "r²SCAN+rVV10 single point, 10 runs: from 14 s (42 atoms, 20 k-points) to 7.7 min (168 atoms, 1 k-point, cell with vacuum) on 16 vCPUs, summing to 18 min.", "r²SCAN+rVV10 single point, 2 runs (2 k-points, cell with vacuum): 3.0 min (168 atoms) and 7.3 min (252 atoms) on 32 vCPUs (AMD EPYC).", "r²SCAN+rVV10 single point with band energies, 4 runs: from 21 s (42 atoms, 12 k-points, bands at 1 k-point) to 7.3 min (126 atoms, 4 k-points, bands at 14 k-points, cell with vacuum) on 16 vCPUs, summing to 12 min.", "r²SCAN+rVV10 single point with band energies (252 atoms, 2 k-points, bands at 10 k-points, cell with vacuum): 25 min on 32 vCPUs (AMD EPYC).", "HSE06 single point with band energies (42 atoms, 6 k-points, bands at 8 k-points): 5.9 min on 32 vCPUs (AMD EPYC).", "HSE06 single point, 2 runs (cell with vacuum): 75 s (84 atoms, 1 k-point) and 13 min (42 atoms, 4 k-points) on 16 vCPUs.", "HSE06 single point (168 atoms, 1 k-point, cell with vacuum): 15 min on 32 vCPUs (AMD EPYC).", "Together these used 118 vCPU-hours.", "These runs were for 3 cuts of its faces together."]}}